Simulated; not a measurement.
{"formula": "Mn3Ga", "space_group": "P6_3/mmc", "property": "relaxed structure and formation energy", "method": {"name": "r²SCAN", "program": "dft", "known_error": "On magnetic metals in our tests, it missed measured formation enthalpies by 0.08 eV per atom and volumes by 2% on average. Its competing phases and elements may have used any of our builds. Put on one zero, their energies agreed within 0.13 meV per atom in nine of ten, but about one magnetic run in fifty ended in another state."}, "notes": ["A learned potential took the relaxation's first steps, and DFT finished it. No distortion of lower symmetry was looked for, except any that an order of spins or orbitals brings, so the crystal may be unstable against one.", "In our tests the cohesive energies of 22 transition metals missed by 0.4 eV per atom on average, and a compound carries its elements' errors in proportion.", "The states at the Fermi level are averaged over about 0.1 eV.", "The formation energy is relative to antiferromagnetic δ-Mn (lower in r²SCAN than its usual form) and α-Ga.", "A real form can lie above another if it is made at high pressure or temperature. DFT can also misrank two forms, as r²SCAN puts rutile above anatase, and hcp Co above bcc.", "r²SCAN can give a metal moments that are too large, or that the real one lacks, and can choose the wrong order.", "r²SCAN's large moments on Mn made several metals' volumes over 5% too large in our tests."], "caution": "Some of these results are doubtful; see the notes after them.", "structure": {"cell": {"a": 5.526, "c": 4.393}, "sites": [["Mn", "6h", 0.8334, 0.6668, 0.25], ["Ga", "2c", "1/3", "2/3", 0.25]], "relaxed_in": "r²SCAN", "before_relaxation": {"source": "a calculated one from the Materials Project", "space_group": "P6_3/mmc", "cell": {"a": 5.142, "c": 4.186}, "sites": [["Mn", "6h", 0.842, 0.684, 0.25], ["Ga", "2c", "1/3", "2/3", 0.25]]}}, "values": {"formation_energy_eV_per_atom": -0.153, "energy_above_hull_meV_per_atom": 19, "cohesive_energy_eV_per_atom": 3.28, "band_gap_eV": 0.0, "states_at_fermi_level_per_eV_per_atom": 0.59, "unenhanced_sommerfeld_coefficient_mJ_per_K2_per_mol_of_atoms": 1.39, "density_g_per_cm3": 6.7, "volume_Å3_per_atom": 14.52, "magnetic_order": "ferrimagnetic", "kind_of_order_is_decided_in_this_method": true, "net_moment_μB_per_formula_unit": 3.83, "dimensions_of_bonding": 3, "is_polar": false, "nearest_neighbours_Å": {"Mn–Ga": 2.71, "Mn–Mn": 2.71}, "neighbours": {"Mn": "8 Mn (4 at 2.71 and 4 at 2.76 Å) and 4 Ga (2 at 2.71 and 2 at 2.76 Å) [anticuboctahedron]", "Ga": "12 Mn (6 at 2.71 and 6 at 2.76 Å) [anticuboctahedron]"}, "shortest_distances_of_other_pairs_Å": {"Ga–Ga": 3.87}, "lowest_mixture_of_other_formulas": [{"formula": "Mn2Ga", "space_group": "P3m1", "share_of_atoms": 0.75, "formation_energy_eV_per_atom": -0.176, "structure_is_by_analogy": true}, {"formula": "Mn", "share_of_atoms": 0.25}], "energy_above_that_mixture_meV_per_atom": -21}, "measured": ["The measured magnetic order is antiferromagnetic, in a non-collinear pattern (quoted by Crisan et al., Nanomaterials, 2026).", "A real order can be non-collinear, or repeat over a longer distance than any of the few arrangements that are calculated.", "Measured on Mn3Ga (tetragonal DO22, I4/mmm): Sommerfeld coefficient 4.75 mJ/(K²·mol of atoms) (polycrystal, fit below 5 K, low-temperature specific heat).", "Measured on Mn3Ga (tetragonal DO22, I4/mmm): band gap 0 eV (a metal, no gap).", "Measured on Mn3Ga (tetragonal, I4/mmm): density 7184 kg/m³ (300 K, from X-ray cell).", "Measured: saturation moment per atom 0.015 μB (Ni3Sn type (D0_19), 0 K, from saturation magnetization)."], "notes_on_the_results": {"notes": ["The hull is built from a list of measured and predicted phases of these elements, in the same method. Most of those were relaxed by a learned potential and then loosely by DFT, which in a few left the potential's cell as it was. Where a further search of such a phase's structure and magnetic order ended lower and lowers the hull, that result counts.", "The crystal lies 19 meV per atom above another structure of this formula, one from the Materials Project in space group I4/mmm. That structure has a formation energy of −0.172 eV per atom and 13.3 Å³ per atom, and is listed with 4 atoms in its primitive cell. On its own mesh of k-points, that structure's gap is zero in r²SCAN.", "The relaxed crystal is itself among the listed phases, one from the Materials Project, and the Materials Project or the COD lists a sample in its space group.", "A non-collinear magnetic order, of which none was calculated, is likely to be lower.", "In its magnetic order, a distortion strains the crystal by up to 2.4% and shifts atoms by up to 0.09 Å, which is averaged out in the structure that is given."]}, "run_times": {"relaxation_and_ground_state": ["r²SCAN single point, 19 runs (spin-polarised): from 6 s (8 atoms, 490 k-points, light settings) to 71 s (8 atoms, 640 k-points, light settings) on 4 vCPUs, summing to 8.2 min.", "r²SCAN single point, 6 runs (16 atoms, spin-polarised, light settings): from 5 s (245 k-points) to 13 s (320 k-points) on 16 vCPUs, summing to 59 s.", "r²SCAN relaxation, 4 runs (8 atoms, spin-polarised): from 17 s (441 k-points, 4 steps) to 69 s (441 k-points, 10 steps) on 4 vCPUs, summing to 2.6 min.", "r²SCAN relaxation (16 atoms, 180 k-points, spin-polarised, 6 steps): 4 s on one H100 GPU.", "r²SCAN single point with band energies (8 atoms, 1,100 k-points, bands at 317 k-points, spin-polarised): 70 s on 4 vCPUs (Intel Xeon 6975P-C).", "Together these used 64 vCPU-minutes and 4 s of an H100."]}}